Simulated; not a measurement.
{"formula": "Ba2MnCl6", "space_group": "P2_1/c", "property": "orbital make-up of the electronic states", "method": {"name": "r²SCAN+U+rVV10 (U = 1.7 eV on Mn), with Löwdin's projections of the states", "program": "our DFT code", "known_error": "In our tests on eleven compounds of Cr to Ni, VASP's U, which acts on other orbitals than our DFT code's, gave the d states 1 to 9 points more of the valence edge, in one made the lowest empty state another band's, and moved the d states' centre up by up to 0.4 eV and the anion's p down by up to 0.6 in the five where those were compared, while another choice of orbitals often changes a share by 10 to 60% of itself."}, "notes": ["Our DFT code projects the states on free atoms' orbitals, made orthogonal by Löwdin's method, and our own script averages over energy, so counts and shares are approximate.", "A shell's centre is the mean energy of the middle 80% of its filled states, over all its element's atoms, and its marks are the means around their 10% and 90% points. Its count includes its share of the bonds, so a formally empty shell has one too.", "Energies are from the valence-band top, and states are counted down to −12 eV, or −17 for Ba 5p and Cl 3p. A shell may have gaps between its marks, so its centre is a mean and needn't be a level. Weight in a distant band can pull a mark far out, and the centre too.", "The U lowers the filled states of the shell that it acts on and raises the empty ones, so these figures depend on its size.", "The shares of the highest filled and the lowest empty state are means over any states that are degenerate with them. Those within 0.3 eV can differ, since a flatter band nearby can outweigh that state.", "The rest of the states lies in shells that aren't named, such as most elements' outer s, or in no orbital, as between the atoms. Most metals' empty p shells aren't projected on, so their neighbours' counts and shares take in part of that weight.", "The empty d shell of Ba is projected on for the shares, and not for the counts.", "The d shell of Ba is wide enough to take in part of the neighbours' states, so its weight in the filled states can be too high.", "These states are calculated without spin–orbit coupling, which would split Ba 5p.", "The remaining notes are on the crystal's structure and ground state.", "In our tests on five chlorides and bromides, the gap in r²SCAN with a U was up to 1.5 eV too narrow.", "r²SCAN+U+rVV10 can choose the wrong magnetic order, or give one to a crystal that really has none."], "structure": {"cell": {"a": 6.53, "b": 7.963, "c": 11.389, "beta": 122.87}, "sites": [["Ba", "4e", 0.2865, 0.1037, 0.7406], ["Mn", "2a", 0, 0, 0], ["Cl", "4e", 0.1653, 0.0219, 0.2548], ["Cl", "4e", 0.207, 0.7087, 0.0494], ["Cl", "4e", 0.3698, 0.1629, 0.0448]], "relaxed_in": "r²SCAN+U+rVV10 (U = 1.7 eV on Mn)", "starting_structure": "a calculated one from the Alexandria database"}, "values": {"filled_shells": {"Ba 5p": {"electrons_per_atom": 6.0, "centre_eV": -11.39, "lower_mark_eV": -11.7, "upper_mark_eV": -11.2}, "Mn 3d": {"electrons_per_atom": 5.2, "centre_eV": -2.72, "lower_mark_eV": -3.8, "upper_mark_eV": -0.5}, "Cl 3p": {"electrons_per_atom": 5.7, "centre_eV": -2.17, "lower_mark_eV": -3.5, "upper_mark_eV": -1.2}}, "shares_within_0.3_eV_of_the_valence_band_top_percent": {"Cl 3p": 63, "Mn 3d": 34, "Ba 5d": 1, "the rest": 2}, "shares_within_0.3_eV_of_the_conduction_band_bottom_percent": {"Mn 3d": 76, "Ba 5d": 13, "Cl 3p": 3, "the rest": 7}, "shares_of_the_highest_filled_state_percent": {"Cl 3p": 63, "Mn 3d": 35, "Ba 5d": 1, "the rest": 2}, "shares_of_the_lowest_empty_state_percent": {"Mn 3d": 65, "Ba 5d": 22, "Cl 3p": 2, "the rest": 10}}, "ground_state": {"method": "r²SCAN+U+rVV10", "program": "our DFT code", "energy_above_hull_meV_per_atom": 4, "magnetic_order": "antiferromagnetic"}, "notes_on_the_results": {"notes": ["The highest energy at which Ba 5p holds most of the states is −11.10 eV, and the next band begins 6.95 eV above that."]}, "run_times": {"this_property": ["Our DFT code, r²SCAN+U+rVV10 single point with density of states, 2 runs (18 atoms, 48 k-points, 378-point k-mesh for the density of states, spin-polarised): 3.0 to 4.2 min each on 16 vCPUs (Intel Xeon).", "Of these, the runs added for the analysis of the shells (methods run: r²SCAN+U+rVV10) used 47 vCPU-minutes.", "Of these, the runs added for the analysis of the band edges (methods run: r²SCAN+U+rVV10) used 67 vCPU-minutes.", "A calculation may also rest on runs that weren't added for it."]}}